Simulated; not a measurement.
{"formula": "Cs2CrVS4", "space_group": "Fddd", "property": "band gap", "method": {"name": "HSE06, without phonons or spin–orbit coupling", "program": "dft", "known_error": "In our tests on 44 magnetic insulators of 3d metals, HSE06 missed the measured gap, mostly an edge of absorption, by 0.7 eV on average, and was usually too wide."}, "notes": ["The least direct gap is taken within one spin.", "HSE06's band edges were sought on its k-mesh, at points where the ground state's bands lie at or near their edges, and where its own levels pointed to a narrower gap. So a place that symmetry doesn't fix is usually taken from those bands, and is only rough.", "HSE06 can open a false gap in a magnetic chalcogenide, pnictide or intermetallic compound of V, Cr, Fe, Co or Ni that is really a metal, or make a real gap far too wide: in one of our tests three times the measured one.", "Coordinates of k are in the reciprocal axes of the conventional cell.", "The remaining notes are on the crystal's structure and ground state.", "r²SCAN+rVV10 can choose the wrong magnetic order, or give one to a crystal that really has none."], "caution": "The crystal's structure or ground state is in some doubt; see the notes after the results.", "values": {"band_gap_eV": 1.12, "gap_type": "indirect", "valence_top_at": "near k = (0.53, 0.02, 0.05)", "conduction_bottom_at": "Γ", "least_direct_gap_eV": 1.26, "least_direct_gap_at": "near k = (0.5, 0.02, 0.03)"}, "structure": {"origin_choice": 2, "cell": {"a": 5.682, "b": 13.78, "c": 24.211}, "sites": [["Cs", "16g", 0.125, 0.125, 0.3008], ["Cr", "8a", 0.125, 0.125, 0.125], ["V", "8b", 0.125, 0.125, 0.625], ["S", "32h", 0.1429, 0.2825, 0.426]], "relaxed_in": "r²SCAN+rVV10", "starting_structure": "a calculated one from the Alexandria database"}, "ground_state": {"method": "r²SCAN+rVV10", "program": "dft", "energy_above_hull_meV_per_atom": 75, "band_gap_eV": 0.25, "magnetic_order": "ferromagnetic", "kind_of_order_is_decided_in_this_method": false}, "notes_on_the_results": {"notes": ["Both edges belong to the majority spin.", "The remaining notes are on the crystal's structure and ground state.", "The magnetic order is undecided, since the lowest states are too close to rank with confidence.", "The gap depends on the order: in r²SCAN+rVV10 and on the same k-points, another state, with opposed spins and no net moment, has a gap that is 0.07 eV wider.", "Calculated moments can open a gap as narrow as this crystal's in one that is really a metal, as r²SCAN's do in TaSe₂, though a real gap may also be wider."]}, "run_times": {"this_property": ["HSE06 single point with band energies (16 atoms, 24 k-points, bands at 3 k-points, spin-polarised): 1.8 min on 16 vCPUs (Intel Xeon)."]}}